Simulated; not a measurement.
{"subject": "Diffusion of Ta along the Σ11 (332)[1-10] symmetric tilt boundary of Mo (bcc)", "series": ["Solutes and the host's own atoms diffusing along the Σ11 (332)[1-10] symmetric tilt boundary of Mo (bcc), in which the moving element changes", "Diffusion of Ta along grain boundaries of Mo (bcc), in which the boundary changes", "Diffusion of Ta along the Σ11 (332)[1-10] symmetric tilt boundary of metals, in which the host changes"], "method": "Plane-wave PAW r²SCAN, at a cutoff of 450 eV, with no spin–orbit coupling, zero-point energy, tunnelling or entropy. The periodic cell has 152 sites and one defect, 10.3 Å from its images. Its size is fixed, as are the atoms at its second boundary, 13.0 Å away. The perfect crystal's cell has 128 sites, and meshes that are about as dense. A learned potential proposed the defect's forms and the hops between them, some of several atoms at once, within about 4.5 Å of the boundary. An optimiser of ours then relaxed on r²SCAN's forces the forms that might be lowest, and the forms and saddles of the lowest routes, aiming at 0.03 eV/Å, on 4 k-points and with a Gaussian smearing of 0.25 eV. Those runs had no spin. It passed by those of the host's hops that the potential, corrected by the case's DFT results, put about 0.3 eV or more under their route's top. Hops in which atoms pass from site to site in a ring round the cell were left out. Each relaxed hop was traced from end to end, in steps that move no atom by more than about 1 Å, so a short one may have no points but its ends and its top. No frequencies were calculated. Each energy is a single point on 24 k-points, with a search for lower electronic states, extrapolated from a smearing of 0.15 eV. There the program solves a few k-points and interpolates to the rest, and the search's trials take a coarser mesh. The other methods are such single points on r²SCAN's deciding structures, on 24 k-points, scaled to their own volume of Mo: PBEsol (300 eV, lengths × 0.9932) and RPBE (300 eV, lengths × 1.008). Lengths, charges and moments are r²SCAN's. A route is a chain of hops that carries Ta on without end, at least partly along the named direction, and its migration barrier is its highest point over that defect's lowest form. A guest and its vacancy or extra atom travel together, within about half the cell's width, so routes on which they part are left out. Each activation energy counts from the lowest state in its own cell, so where the boundary binds the mover it can have a higher one than the crystal and still carry more. An activation energy adds the cost of forming that defect from the lowest state of Ta in the same cell, with the host's atoms taken from or given to the perfect crystal.", "known_errors": "In random cases without a gap, a second search, twice as hard and on another potential, changed the easiest direction's value by 0.03 eV on average (2% of the mean value), and by over 0.1 eV in 4 of 32, and the other direction's by 0.02 eV on average (1% of the mean value), and by over 0.1 eV in 3 of 32. In tests, mostly of metals' grain boundaries, a new search in a cell of about twice the area changed the easiest direction's value by 0.15 eV on average (8% of the mean value), and by over 0.1 eV in 7 of 12, and the other direction's by 0.13 eV on average (6% of the mean value), and by over 0.1 eV in 3 of 11. One ordered boundary or interface at 0 K isn't a real one, which is more disordered and has many routes.", "lab_check": "This sort missed its lab check, of activation energies in metals. Differences between guests in one metal were off by 0.41 eV, or 148% of their measured size. Differences between metals' self-diffusion were off by 0.50 eV, or 54% of their measured size. Most guests' measurements are of the triple product, which includes segregation, and were compared with the route's top over the guest in the perfect crystal. The median of three of our higher-energy boundaries stood for a polycrystal. Each was taken in its easiest direction, though a real polycrystal needs the harder ones too.", "clean_boundary": {"method": "r²SCAN", "crystal": "bcc", "sigma": 11, "disorientation_deg": 50.48, "energy_J_m2": 1.934, "excess_volume_A": 0.22, "work_of_separation_J_m2": 4.58, "roomiest_hole_radius_A": 2.0, "roomiest_hole_radius_in_the_bulk_A": 1.76, "repeat_in_coincidence_cells": 1, "found_by": "A search of 5,443 trials on interatomic potentials, ranked by the learned PET-MAD, varied the grains' slide, the boundary's number of atoms and its repeat, at the crystal's composition. r²SCAN relaxed the lowest candidates, and this is the lowest of those that ended soundly, or the simplest that ties with it. Another form lies within 3% of its energy."}, "in_the_perfect_crystal": [{"defect": "Ta on a site", "searched": {"PET-MAD": {"starts": 5, "forms": 1}, "r²SCAN": {"forms": 1}}, "forms": [{"form": "A", "Ta": {"neighbours_A": {"Mo": [2.75, 2.75, 2.75, 2.75, 2.75, 2.75, 2.75, 2.75, 3.15, 3.15, 3.15, 3.15, 3.15, 3.16]}, "next_atom_beyond_those_A": 4.46, "Voronoi_volume_A3": 15.9, "from_the_nearest_Mo_site_A": 0.0, "Bader_charge_e": 0.61}, "over_the_lowest_form_eV": {"r²SCAN": 0.0}}], "lowest_form_over_the_lowest_state_of_Ta_here_eV": {"r²SCAN": 0.0, "PBEsol": 0.0, "RPBE": 0.0}}, {"defect": "Ta in place of Mo, with one Mo vacancy", "searched": {"PET-MAD": {"starts": 25, "forms": 6, "paths": 16}, "r²SCAN": {"forms": 5, "paths": 3, "further_tops_looked_at": 1}}, "forms": [{"form": "A", "Ta": {"neighbours_A": {"Mo": [2.75, 2.75, 2.75, 2.75, 2.75, 2.75, 2.76, 2.77, 3.15, 3.15, 3.15, 3.15, 3.16, 3.16]}, "next_atom_beyond_those_A": 4.46, "Voronoi_volume_A3": 16.0, "from_the_nearest_Mo_site_A": 0.0, "Bader_charge_e": 0.61}, "emptiest_Mo_site_before_it_was_emptied": {"neighbours_A": {"Mo": [2.73, 2.73, 2.73, 2.73, 2.73, 2.73, 2.73, 2.73, 3.15, 3.15, 3.15, 3.15, 3.15, 3.15]}, "next_atom_beyond_those_A": 4.46, "Voronoi_volume_A3": 15.6}, "nearest_atom_to_that_site_now_A": 2.7, "Ta_to_that_A": 5.22, "over_the_lowest_form_eV": {"r²SCAN": 0.0}}, {"form": "B", "Ta": {"neighbours_A": {"Mo": [2.75, 2.75, 2.75, 2.75, 2.75, 2.75, 2.76, 2.76, 3.15, 3.15, 3.15, 3.15, 3.16, 3.16]}, "next_atom_beyond_those_A": 4.45, "Voronoi_volume_A3": 15.9, "from_the_nearest_Mo_site_A": 0.01, "Bader_charge_e": 0.62}, "emptiest_Mo_site_before_it_was_emptied": {"neighbours_A": {"Mo": [2.73, 2.73, 2.73, 2.73, 2.73, 2.73, 2.73, 2.73, 3.15, 3.15, 3.15, 3.15, 3.15, 3.15]}, "next_atom_beyond_those_A": 4.46, "Voronoi_volume_A3": 15.6}, "nearest_atom_to_that_site_now_A": 2.7, "Ta_to_that_A": 4.44, "over_the_lowest_form_eV": {"r²SCAN": 0.01}}, {"form": "C", "Ta": {"neighbours_A": {"Mo": [2.75, 2.75, 2.75, 2.75, 2.75, 2.75, 2.76, 2.76, 3.15, 3.15, 3.15, 3.16, 3.16, 3.16]}, "next_atom_beyond_those_A": 4.45, "Voronoi_volume_A3": 16.0, "from_the_nearest_Mo_site_A": 0.01, "Bader_charge_e": 0.61}, "emptiest_Mo_site_before_it_was_emptied": {"neighbours_A": {"Mo": [2.73, 2.73, 2.73, 2.73, 2.73, 2.73, 2.73, 2.73, 3.15, 3.15, 3.15, 3.15, 3.15, 3.15]}, "next_atom_beyond_those_A": 4.46, "Voronoi_volume_A3": 15.6}, "nearest_atom_to_that_site_now_A": 2.68, "Ta_to_that_A": 5.45, "over_the_lowest_form_eV": {"r²SCAN": 0.05}}, {"form": "D", "Ta": {"neighbours_A": {"Mo": [2.73, 2.73, 2.73, 2.76, 2.77, 2.77, 2.82, 3.1, 3.1, 3.1, 3.19, 3.19, 3.19]}, "next_atom_beyond_those_A": 4.37, "Voronoi_volume_A3": 17.7, "from_the_nearest_Mo_site_A": 0.08, "Bader_charge_e": 0.65}, "emptiest_Mo_site_before_it_was_emptied": {"neighbours_A": {"Mo": [2.73, 2.73, 2.73, 2.73, 2.73, 2.73, 2.73, 2.73, 3.15, 3.15, 3.15, 3.15, 3.15, 3.15]}, "next_atom_beyond_those_A": 4.46, "Voronoi_volume_A3": 15.6}, "nearest_atom_to_that_site_now_A": 2.65, "Ta_to_that_A": 2.65, "over_the_lowest_form_eV": {"r²SCAN": 0.06}}], "lowest_form_over_the_lowest_state_of_Ta_here_eV": {"r²SCAN": 3.06, "PBEsol": 2.98, "RPBE": 2.76}, "main_hops": [{"hop": 1, "between_forms": ["D", "D"], "atoms_that_move_A": [["Ta", 2.56]], "Ta_at_the_top": {"neighbours_A": {"Mo": [2.7, 2.7, 2.7, 2.7, 2.7, 2.7]}, "next_atom_beyond_those_A": 3.39, "Voronoi_volume_A3": 19.8, "Bader_charge_e": 0.66}, "top_over_its_two_ends_eV": {"r²SCAN": [1.34, 1.34]}, "top_over_the_lowest_form_eV": {"r²SCAN": 1.4}}, {"hop": 2, "between_forms": ["B", "D"], "atoms_that_move_A": [["Mo", 2.68]], "Mo_at_the_top": {"neighbours_A": {"Mo": [2.65, 2.66, 2.66, 2.7, 2.71, 2.71]}, "next_atom_beyond_those_A": 3.19, "Voronoi_volume_A3": 19.3, "Bader_charge_e": 0.11}, "top_over_its_two_ends_eV": {"r²SCAN": [1.41, 1.37]}, "top_over_the_lowest_form_eV": {"r²SCAN": 1.42}}], "lowest_route_in_any_direction": {"hops_in_a_repeat": 7, "repeat_A": 2.74, "highest_hop": 2, "migration_barrier_eV": {"r²SCAN": 1.42, "PBEsol": 1.32, "RPBE": 1.26}}}, {"defect": "Ta as an interstitial, or on a site beside an interstitial Mo atom", "not_calculated": "The learned potential put this defect's forms, and any routes that it found, over 1 eV above another's."}], "at_the_boundary": [{"defect": "Ta on a site", "searched": {"PET-MAD": {"starts": 23, "forms": 8}, "r²SCAN": {"forms": 2}}, "forms": [{"form": "A", "Ta": {"height_A": 0.75, "neighbours_A": {"Mo": [2.72, 2.72, 2.89, 2.91, 2.91, 2.92, 2.93, 3.07, 3.09, 3.21, 3.24, 3.34, 3.37, 3.38]}, "next_atom_beyond_those_A": 3.58, "Voronoi_volume_A3": 18.4, "from_the_nearest_Mo_site_A": 0.21, "Bader_charge_e": 0.68}, "over_the_lowest_form_eV": {"r²SCAN": 0.0}}], "lowest_form_over_the_lowest_state_of_Ta_here_eV": {"r²SCAN": 0.0, "PBEsol": 0.0, "RPBE": 0.0}}, {"defect": "Ta in place of Mo, with one Mo vacancy", "searched": {"PET-MAD": {"starts": 188, "forms": 185, "paths": 502}, "r²SCAN": {"forms": 25, "paths": 12, "further_tops_looked_at": 18}}, "forms": [{"form": "A", "Ta": {"height_A": 0.72, "neighbours_A": {"Mo": [2.72, 2.83, 2.89, 2.92, 2.94, 2.99, 3.0, 3.09, 3.15, 3.21, 3.26, 3.39, 3.42, 3.44, 3.57]}, "next_atom_beyond_those_A": 4.32, "Voronoi_volume_A3": 19.7, "from_the_nearest_Mo_site_A": 0.27, "Bader_charge_e": 0.7}, "emptiest_Mo_site_before_it_was_emptied": {"height_A": 0.65, "neighbours_A": {"Mo": [2.53, 2.55, 2.66, 2.66, 2.66, 2.92, 2.92, 3.0, 3.0, 3.01, 3.01, 3.11]}, "next_atom_beyond_those_A": 4.18, "Voronoi_volume_A3": 15.6}, "nearest_atom_to_that_site_now_A": 2.32, "Ta_to_that_A": 2.53, "over_the_lowest_form_eV": {"r²SCAN": 0.0}}, {"form": "B", "Ta": {"height_A": 2.1, "neighbours_A": {"Mo": [2.74, 2.75, 2.83, 2.91, 2.94, 3.03, 3.08, 3.08, 3.08, 3.16, 3.21, 3.4]}, "next_atom_beyond_those_A": 3.43, "Voronoi_volume_A3": 19.5, "from_the_nearest_Mo_site_A": 0.48, "Bader_charge_e": 0.71}, "emptiest_Mo_site_before_it_was_emptied": {"height_A": 1.87, "neighbours_A": {"Mo": [2.53, 2.66, 2.67, 2.68, 2.71, 2.71, 2.81, 2.81, 3.09, 3.09, 3.11, 3.15]}, "next_atom_beyond_those_A": 3.78, "Voronoi_volume_A3": 15.5}, "nearest_atom_to_that_site_now_A": 2.15, "Ta_to_that_A": 2.42, "over_the_lowest_form_eV": {"r²SCAN": 0.24}}, {"form": "C", "Ta": {"height_A": 1.73, "neighbours_A": {"Mo": [2.52, 2.69, 2.7, 2.74, 2.83, 2.83, 2.86, 3.03, 3.17, 3.19, 3.19]}, "next_atom_beyond_those_A": 3.53, "Voronoi_volume_A3": 17.9, "from_the_nearest_Mo_site_A": 0.21, "Bader_charge_e": 0.6}, "emptiest_Mo_site_before_it_was_emptied": {"height_A": 0.65, "neighbours_A": {"Mo": [2.53, 2.55, 2.66, 2.66, 2.66, 2.92, 2.92, 3.0, 3.0, 3.01, 3.01, 3.11]}, "next_atom_beyond_those_A": 4.18, "Voronoi_volume_A3": 15.6}, "nearest_atom_to_that_site_now_A": 2.29, "Ta_to_that_A": 2.45, "over_the_lowest_form_eV": {"r²SCAN": 0.49}}, {"form": "D", "Ta": {"height_A": 0.54, "neighbours_A": {"Mo": [2.54, 2.64, 2.67, 2.74, 2.74, 2.88, 2.89, 2.9, 3.05, 3.05, 3.16]}, "next_atom_beyond_those_A": 4.07, "Voronoi_volume_A3": 16.5, "from_the_nearest_Mo_site_A": 0.11, "Bader_charge_e": 0.33}, "emptiest_Mo_site_before_it_was_emptied": {"height_A": 0.65, "neighbours_A": {"Mo": [2.53, 2.55, 2.66, 2.66, 2.66, 2.92, 2.92, 3.0, 3.0, 3.01, 3.01, 3.11]}, "next_atom_beyond_those_A": 4.18, "Voronoi_volume_A3": 15.6}, "nearest_atom_to_that_site_now_A": 2.36, "Ta_to_that_A": 2.87, "over_the_lowest_form_eV": {"r²SCAN": 0.81}}, {"form": "E", "Ta": {"height_A": 1.92, "neighbours_A": {"Mo": [2.56, 2.63, 2.65, 2.74, 2.74, 2.74, 2.96, 3.03, 3.03, 3.04, 3.06, 3.16]}, "next_atom_beyond_those_A": 3.94, "Voronoi_volume_A3": 16.1, "from_the_nearest_Mo_site_A": 0.14, "Bader_charge_e": 0.47}, "emptiest_Mo_site_before_it_was_emptied": {"height_A": 1.87, "neighbours_A": {"Mo": [2.53, 2.66, 2.67, 2.68, 2.71, 2.71, 2.81, 2.81, 3.09, 3.09, 3.11, 3.15]}, "next_atom_beyond_those_A": 3.78, "Voronoi_volume_A3": 15.5}, "nearest_atom_to_that_site_now_A": 2.13, "Ta_to_that_A": 4.46, "over_the_lowest_form_eV": {"r²SCAN": 0.97}}, {"form": "F", "Ta": {"height_A": 0.72, "neighbours_A": {"Mo": [2.55, 2.57, 2.67, 2.74, 2.74, 2.88, 2.89, 2.99, 3.0, 3.09, 3.12]}, "next_atom_beyond_those_A": 4.13, "Voronoi_volume_A3": 16.6, "from_the_nearest_Mo_site_A": 0.15, "Bader_charge_e": 0.33}, "emptiest_Mo_site_before_it_was_emptied": {"height_A": 1.87, "neighbours_A": {"Mo": [2.53, 2.66, 2.67, 2.68, 2.71, 2.71, 2.81, 2.81, 3.09, 3.09, 3.11, 3.15]}, "next_atom_beyond_those_A": 3.78, "Voronoi_volume_A3": 15.5}, "nearest_atom_to_that_site_now_A": 2.21, "Ta_to_that_A": 2.51, "over_the_lowest_form_eV": {"r²SCAN": 1.23}}, {"form": "G", "Ta": {"height_A": 2.0, "neighbours_A": {"Mo": [2.59, 2.61, 2.69, 2.76, 2.85, 2.86, 2.97, 3.08, 3.16, 3.18, 3.31]}, "next_atom_beyond_those_A": 3.83, "Voronoi_volume_A3": 19.2, "from_the_nearest_Mo_site_A": 0.34, "Bader_charge_e": 0.51}, "emptiest_Mo_site_before_it_was_emptied": {"height_A": 2.46, "neighbours_A": {"Mo": [2.71, 2.71, 2.72, 2.73, 2.74, 2.74, 2.78, 3.01, 3.01, 3.15, 3.16, 3.16, 3.25, 3.43]}, "next_atom_beyond_those_A": 4.18, "Voronoi_volume_A3": 16.5}, "nearest_atom_to_that_site_now_A": 2.47, "Ta_to_that_A": 2.47, "over_the_lowest_form_eV": {"r²SCAN": 1.65}}], "lowest_form_over_the_lowest_state_of_Ta_here_eV": {"r²SCAN": 1.66, "PBEsol": 1.71, "RPBE": 1.57}, "main_hops": [{"hop": 1, "between_forms": ["C", "F"], "atoms_that_move_A": [["Ta", 2.3]], "Ta_at_the_top": {"height_A": 0.93, "neighbours_A": {"Mo": [2.55, 2.64, 2.73, 2.73, 2.8, 2.95, 2.96, 3.04, 3.05]}, "next_atom_beyond_those_A": 3.62, "Voronoi_volume_A3": 18.7, "Bader_charge_e": 0.47}, "top_over_its_two_ends_eV": {"r²SCAN": [0.94, 0.2]}, "top_over_the_lowest_form_eV": {"r²SCAN": 1.43}}, {"hop": 2, "between_forms": ["B", "G"], "atoms_that_move_A": [["Ta", 2.17]], "Ta_at_the_top": {"height_A": 2.0, "neighbours_A": {"Mo": [2.65, 2.68, 2.69, 2.71, 2.82, 2.94, 3.0, 3.22]}, "next_atom_beyond_those_A": 3.43, "Voronoi_volume_A3": 20.3, "Bader_charge_e": 0.56}, "top_over_its_two_ends_eV": {"r²SCAN": [1.54, 0.12]}, "top_over_the_lowest_form_eV": {"r²SCAN": 1.77}}, {"hop": 3, "between_forms": ["D", "F"], "atoms_that_move_A": [["Mo", 2.04]], "Mo_at_the_top": {"height_A": 0.72, "neighbours_A": {"Ta": [2.56], "Mo": [2.65, 2.65, 2.72]}, "next_atom_beyond_those_A": 3.07, "Voronoi_volume_A3": 19.6, "Bader_charge_e": -0.01}, "top_over_its_two_ends_eV": {"r²SCAN": [1.06, 0.64]}, "top_over_the_lowest_form_eV": {"r²SCAN": 1.87}}, {"hop": 4, "between_forms": ["E", "G"], "atoms_that_move_A": [["Mo", 2.38]], "Mo_at_the_top": {"height_A": 2.0, "neighbours_A": {"Mo": [2.54, 2.67, 2.71, 2.71, 2.76, 2.99, 3.07], "Ta": [3.15]}, "next_atom_beyond_those_A": 3.35, "Voronoi_volume_A3": 19.9, "Bader_charge_e": 0.02}, "top_over_its_two_ends_eV": {"r²SCAN": [1.09, 0.41]}, "top_over_the_lowest_form_eV": {"r²SCAN": 2.07}}], "lowest_route_along_[1-10]": {"hops_in_a_repeat": 18, "repeat_A": {"[1-10]": 4.46, "[11-3]": 0.0}, "highest_hop": 4, "migration_barrier_eV": {"r²SCAN": 2.07, "PBEsol": 2.02, "RPBE": 1.89}}, "lowest_route_along_[11-3]": {"hops_in_a_repeat": 18, "repeat_A": {"[1-10]": 0.0, "[11-3]": 5.23}, "highest_hop": 3, "migration_barrier_eV": {"r²SCAN": 1.87, "PBEsol": 1.76, "RPBE": 1.73}}}, {"defect": "Ta as an interstitial, or on a site beside an interstitial Mo atom", "searched": {"PET-MAD": {"starts": 148, "forms": 109, "paths": 1425}, "r²SCAN": {"forms": 24, "paths": 19, "further_tops_looked_at": 57}}, "forms": [{"form": "A", "Ta": {"height_A": 0.58, "neighbours_A": {"Mo": [2.69, 2.69, 2.86, 2.86, 2.98, 2.98, 3.11, 3.11, 3.16, 3.18, 3.19, 3.3, 3.33]}, "next_atom_beyond_those_A": 3.47, "Voronoi_volume_A3": 18.6, "from_the_nearest_Mo_site_A": 0.39, "Bader_charge_e": 0.76}, "Mo_atom_farthest_off_a_site": {"height_A": 0.89, "neighbours_A": {"Mo": [2.28, 2.39, 2.51, 2.67, 2.67, 2.75, 2.76, 2.89, 2.89]}, "next_atom_beyond_those_A": 3.11, "Voronoi_volume_A3": 14.1, "from_the_nearest_Mo_site_A": 1.75}, "Ta_to_that_A": 3.11, "host_atoms_well_off_their_sites": 2, "over_the_lowest_form_eV": {"r²SCAN": 0.0}}, {"form": "B", "Ta": {"height_A": 0.64, "neighbours_A": {"Mo": [2.69, 2.7, 2.86, 2.87, 2.96, 2.96, 3.09, 3.11, 3.17, 3.18, 3.22, 3.24, 3.35]}, "next_atom_beyond_those_A": 3.54, "Voronoi_volume_A3": 18.6, "from_the_nearest_Mo_site_A": 0.32, "Bader_charge_e": 0.77}, "Mo_atom_farthest_off_a_site": {"height_A": 0.85, "neighbours_A": {"Mo": [2.28, 2.37, 2.52, 2.68, 2.68, 2.78, 2.78, 2.88, 2.88]}, "next_atom_beyond_those_A": 3.09, "Voronoi_volume_A3": 14.1, "from_the_nearest_Mo_site_A": 1.78}, "Ta_to_that_A": 3.09, "host_atoms_well_off_their_sites": 2, "over_the_lowest_form_eV": {"r²SCAN": 0.01}}, {"form": "C", "Ta": {"height_A": 0.59, "neighbours_A": {"Mo": [2.69, 2.69, 2.85, 2.86, 2.96, 2.98, 3.1, 3.13, 3.16, 3.18, 3.18, 3.29, 3.34]}, "next_atom_beyond_those_A": 3.49, "Voronoi_volume_A3": 18.6, "from_the_nearest_Mo_site_A": 0.37, "Bader_charge_e": 0.76}, "Mo_atom_farthest_off_a_site": {"height_A": 0.87, "neighbours_A": {"Mo": [2.28, 2.39, 2.52, 2.66, 2.68, 2.76, 2.77, 2.89, 2.89]}, "next_atom_beyond_those_A": 3.1, "Voronoi_volume_A3": 14.1, "from_the_nearest_Mo_site_A": 1.76}, "Ta_to_that_A": 3.1, "host_atoms_well_off_their_sites": 2, "over_the_lowest_form_eV": {"r²SCAN": 0.03}}, {"form": "D", "Ta": {"height_A": 1.41, "neighbours_A": {"Mo": [2.42, 2.55, 2.71, 2.71, 2.78, 2.84, 2.85, 3.0, 3.07, 3.07]}, "next_atom_beyond_those_A": 3.18, "Voronoi_volume_A3": 15.9, "from_the_nearest_Mo_site_A": 0.47, "Bader_charge_e": 0.53}, "Mo_atom_farthest_off_a_site": {"height_A": 0.92, "neighbours_A": {"Mo": [2.27, 2.51, 2.65, 2.65, 2.76, 2.76, 2.92, 2.92], "Ta": [2.42]}, "next_atom_beyond_those_A": 3.13, "Voronoi_volume_A3": 14.1, "from_the_nearest_Mo_site_A": 1.73}, "Ta_to_that_A": 2.42, "host_atoms_well_off_their_sites": 2, "over_the_lowest_form_eV": {"r²SCAN": 0.65}}, {"form": "E", "Ta": {"height_A": 0.89, "neighbours_A": {"Mo": [2.33, 2.44, 2.55, 2.7, 2.7, 2.74, 2.74, 2.89, 2.9]}, "next_atom_beyond_those_A": 3.12, "Voronoi_volume_A3": 14.4, "from_the_nearest_Mo_site_A": 1.75, "Bader_charge_e": 0.23}, "host_atoms_well_off_their_sites": 1, "over_the_lowest_form_eV": {"r²SCAN": 1.05}}, {"form": "F", "Ta": {"height_A": 1.28, "neighbours_A": {"Mo": [2.37, 2.52, 2.62, 2.62, 2.69, 2.95, 2.96, 2.96]}, "next_atom_beyond_those_A": 3.31, "Voronoi_volume_A3": 16.2, "from_the_nearest_Mo_site_A": 0.99, "Bader_charge_e": 0.5}, "Mo_atom_farthest_off_a_site": {"height_A": 0.42, "neighbours_A": {"Ta": [2.37], "Mo": [2.38, 2.52, 2.61, 2.61, 2.8, 2.8, 2.92, 2.93]}, "next_atom_beyond_those_A": 3.22, "Voronoi_volume_A3": 14.3, "from_the_nearest_Mo_site_A": 1.55}, "Ta_to_that_A": 2.37, "host_atoms_well_off_their_sites": 1, "over_the_lowest_form_eV": {"r²SCAN": 1.21}}, {"form": "G", "Ta": {"height_A": 1.68, "neighbours_A": {"Mo": [2.5, 2.53, 2.58, 2.64, 2.74, 2.9, 3.02, 3.04, 3.05]}, "next_atom_beyond_those_A": 3.2, "Voronoi_volume_A3": 16.5, "from_the_nearest_Mo_site_A": 1.44, "Bader_charge_e": 0.51}, "host_atoms_well_off_their_sites": 3, "over_the_lowest_form_eV": {"r²SCAN": 1.3}}], "lowest_form_over_the_lowest_state_of_Ta_here_eV": {"r²SCAN": 2.26, "PBEsol": 2.25, "RPBE": 2.12}, "main_hops": [{"hop": 1, "between_forms": ["one that isn't listed", "one that isn't listed"], "atoms_that_move_A": [["Mo", 2.03], ["Ta", 1.07], ["Mo", 1.0], ["Mo", 0.83]], "Ta_at_the_top": {"height_A": 0.36, "neighbours_A": {"Mo": [2.33, 2.46, 2.54, 2.65, 2.65, 2.83, 2.83, 2.88, 2.88]}, "next_atom_beyond_those_A": 3.18, "Voronoi_volume_A3": 14.5, "Bader_charge_e": 0.26}, "top_over_the_lowest_form_eV": {"r²SCAN": 1.32}}, {"hop": 2, "between_forms": ["E", "F"], "atoms_that_move_A": [["Ta", 1.22]], "Ta_at_the_top": {"height_A": 1.24, "neighbours_A": {"Mo": [2.4, 2.42, 2.58, 2.58, 2.77, 2.78, 2.93, 2.93]}, "next_atom_beyond_those_A": 3.17, "Voronoi_volume_A3": 15.8, "Bader_charge_e": 0.41}, "top_over_its_two_ends_eV": {"r²SCAN": [0.3, 0.14]}, "top_over_the_lowest_form_eV": {"r²SCAN": 1.35}}, {"hop": 3, "between_forms": ["one that isn't listed", "G"], "atoms_that_move_A": [["Ta", 1.37], ["Mo", 1.24]], "Ta_at_the_top": {"height_A": 1.77, "neighbours_A": {"Mo": [2.54, 2.64, 2.67, 2.7, 2.73, 2.78, 2.84, 2.96, 3.03]}, "next_atom_beyond_those_A": 3.4, "Voronoi_volume_A3": 16.7, "Bader_charge_e": 0.47}, "top_over_the_lowest_form_eV": {"r²SCAN": 1.44}}, {"hop": 4, "between_forms": ["D", "G"], "atoms_that_move_A": [["Ta", 1.31], ["Mo", 1.3], ["Mo", 1.11], ["Mo", 1.03], ["Mo", 0.86]], "Ta_at_the_top": {"height_A": 1.41, "neighbours_A": {"Mo": [2.37, 2.47, 2.64, 2.73, 2.78, 2.92, 3.02]}, "next_atom_beyond_those_A": 3.17, "Voronoi_volume_A3": 16.7, "Bader_charge_e": 0.5}, "top_over_its_two_ends_eV": {"r²SCAN": [0.9, 0.25]}, "top_over_the_lowest_form_eV": {"r²SCAN": 1.55}}], "lowest_route_along_[1-10]": {"hops_in_a_repeat": 10, "repeat_A": {"[1-10]": 4.46, "[11-3]": 0.0}, "highest_hop": 4, "migration_barrier_eV": {"r²SCAN": 1.55, "PBEsol": 1.46, "RPBE": 1.45}}, "lowest_route_along_[11-3]": {"hops_in_a_repeat": 14, "repeat_A": {"[1-10]": 0.0, "[11-3]": 5.23}, "highest_hop": 2, "migration_barrier_eV": {"r²SCAN": 1.35, "PBEsol": 1.37, "RPBE": 1.34}}}], "result": {"in the perfect crystal": {"carried_in_r²SCAN_by": "Ta in place of Mo, with one Mo vacancy", "activation_energy_eV": {"r²SCAN": 4.49, "PBEsol": 4.29, "RPBE": 4.02}}, "along [1-10]": {"carried_in_r²SCAN_by": "Ta in place of Mo, with one Mo vacancy", "activation_energy_eV": {"r²SCAN": 3.72, "PBEsol": 3.71, "RPBE": 3.46}}, "along [11-3]": {"carried_in_r²SCAN_by": "Ta in place of Mo, with one Mo vacancy", "activation_energy_eV": {"r²SCAN": 3.53, "PBEsol": 3.47, "RPBE": 3.3}}, "segregation_energy_eV_negative_if_bound": {"r²SCAN": -0.11, "PBEsol": -0.12, "RPBE": -0.11}, "easiest_top_over_the_lowest_state_in_the_perfect_crystal_eV": {"r²SCAN": 3.42, "PBEsol": 3.36, "RPBE": 3.19}, "easiest_direction_less_the_perfect_crystal_eV": {"r²SCAN": -0.96, "PBEsol": -0.82, "RPBE": -0.72}, "agreement": "The methods agree on the sign. In r²SCAN, PBEsol and RPBE the activation energy is lower along the boundary. They span 0.24 eV, or 25% of the largest.", "with_the_segregation_energy_counted": {"about": "That difference plus the segregation energy is the change in the activation energy of the flux of Ta, while it's dilute and in equilibrium with the perfect crystal. A strongly bound one soon fills its sites, and then gains less.", "easiest_direction_less_the_perfect_crystal_eV": {"r²SCAN": -1.07, "PBEsol": -0.94, "RPBE": -0.82}, "agreement": "The methods agree on the sign. In r²SCAN, PBEsol and RPBE that flux has a lower activation energy along the boundary. They span 0.25 eV, or 23% of the largest."}, "log10_rates": {"about": "The common logarithm of (kT/h) exp(−E/kT), per second, with that activation energy as E. The prefactor is assumed, and entropies and correlation are left out, so it may be off by a few powers of ten.", "at_100_C": {"easiest direction": {"r²SCAN": -34.8, "PBEsol": -34.0, "RPBE": -31.7, "spread": 3.1}, "perfect crystal": {"r²SCAN": -47.8, "PBEsol": -45.1, "RPBE": -41.4, "spread": 6.4}}, "at_400_C": {"easiest direction": {"r²SCAN": -13.3, "PBEsol": -12.8, "RPBE": -11.6, "spread": 1.7}, "perfect crystal": {"r²SCAN": -20.5, "PBEsol": -19.0, "RPBE": -17.0, "spread": 3.5}}}}, "structures": {"of": "Ta in place of Mo, with one Mo vacancy, at the boundary, relaxed in r²SCAN", "cell_A": [[8.9117, 5.225, 0.0], [-8.9117, 5.225, 0.0], [0.0, 0.0, 25.9668]], "boundary_at_z_A": 12.98, "symbols": "Mo Mo Mo Mo Mo Mo Mo Mo Mo Mo Mo Mo Mo Mo Mo Mo Mo Mo Mo Mo Mo Mo Mo Mo Mo Mo Mo Mo Mo Mo Mo Mo Mo Mo Mo Mo Mo Mo Mo Mo Mo Mo Mo Mo Mo Mo Mo Mo Mo Mo Mo Mo Mo Mo Mo Mo Mo Mo Mo Mo Mo Mo Mo Mo Mo Mo Mo Mo Mo Mo Mo Mo Mo Mo Mo Mo Mo Mo Mo Mo Mo Mo Mo Mo Mo Mo Mo Mo Mo Mo Mo Mo Mo Mo Mo Mo Mo Mo Mo Mo Mo Mo Mo Mo Mo Mo Mo Mo Mo Mo Mo Mo Mo Mo Mo Mo Mo Mo Mo Mo Mo Mo Mo Mo Mo Mo Mo Mo Mo Mo Mo Mo Mo Mo Mo Mo Mo Mo Mo Mo Mo Mo Mo Mo Mo Mo Mo Mo Mo Mo Ta", "lowest_form_A": [[-4.46, 6.32, 0.65], [-2.23, 10.14, 0.96], [-4.46, 8.68, 1.87], [-4.46, 6.07, 24.1], [-2.23, 7.52, 25.01], [-4.46, 8.94, 25.31], [0.0, 1.1, 0.65], [2.23, 4.91, 0.96], [0.0, 3.46, 1.87], [0.0, 0.85, 24.1], [2.23, 2.3, 25.01], [0.0, 3.71, 25.31], [0.0, 6.32, 0.65], [2.23, 10.14, 0.96], [0.0, 8.68, 1.87], [0.0, 6.07, 24.1], [2.23, 7.52, 25.01], [0.0, 8.94, 25.31], [4.46, 6.32, 0.65], [6.68, 10.14, 0.96], [4.46, 8.68, 1.87], [4.46, 6.07, 24.1], [6.68, 7.52, 25.01], [4.46, 8.94, 25.31], [-2.23, 7.25, 2.46], [-4.45, 5.81, 3.16], [-2.22, 9.63, 3.79], [-4.45, 8.2, 4.5], [-2.23, 6.77, 5.16], [-4.45, 5.34, 5.84], [-2.22, 9.14, 6.51], [-4.45, 7.71, 7.2], [-2.23, 6.29, 7.86], [-4.44, 10.08, 8.5], [-2.23, 8.64, 9.23], [-4.43, 7.24, 9.94], [-2.24, 5.79, 10.57], [-4.46, 9.62, 11.09], [-4.5, 9.38, 13.57], [-2.27, 5.53, 13.89], [-4.46, 6.96, 14.64], [-2.26, 8.4, 15.4], [-4.46, 9.84, 16.1], [-2.25, 6.05, 16.73], [-4.46, 7.48, 17.42], [-2.24, 8.9, 18.09], [-4.46, 10.32, 18.78], [-2.24, 6.53, 19.45], [-4.46, 7.95, 20.13], [-2.23, 9.38, 20.81], [-4.46, 5.58, 21.46], [-2.23, 7.01, 22.17], [-4.46, 8.42, 22.81], [-2.23, 9.87, 23.5], [2.23, 2.03, 2.46], [0.0, 0.59, 3.16], [2.23, 4.4, 3.79], [0.0, 2.97, 4.5], [2.24, 1.55, 5.16], [0.01, 0.12, 5.84], [2.24, 3.91, 6.51], [0.01, 2.49, 7.18], [2.25, 1.06, 7.87], [0.02, 4.86, 8.5], [2.25, 3.42, 9.23], [0.02, 2.01, 9.84], [2.27, 0.6, 10.6], [0.04, 4.35, 11.1], [2.26, 2.77, 12.26], [-0.01, 1.5, 12.32], [0.03, 4.14, 13.61], [2.28, 0.33, 13.87], [0.01, 1.77, 14.82], [2.24, 3.17, 15.4], [-0.01, 4.64, 16.11], [2.24, 0.82, 16.72], [0.0, 2.25, 17.46], [2.22, 3.67, 18.1], [-0.01, 5.11, 18.78], [2.23, 1.31, 19.45], [-0.0, 2.73, 20.13], [2.22, 4.16, 20.81], [-0.0, 0.36, 21.46], [2.23, 1.79, 22.17], [-0.0, 3.2, 22.81], [2.23, 4.64, 23.51], [2.23, 7.25, 2.46], [0.0, 5.81, 3.16], [2.23, 9.63, 3.8], [0.0, 8.2, 4.5], [2.24, 6.77, 5.16], [0.01, 5.34, 5.84], [2.24, 9.14, 6.51], [0.01, 7.72, 7.18], [2.24, 6.28, 7.87], [0.02, 10.08, 8.51], [2.25, 8.66, 9.22], [-0.0, 7.24, 9.84], [2.25, 5.79, 10.54], [0.0, 9.57, 11.1], [2.24, 8.19, 12.02], [0.06, 6.7, 12.32], [-0.02, 9.37, 13.6], [2.23, 5.58, 14.0], [-0.04, 7.0, 14.82], [2.21, 8.41, 15.42], [-0.0, 9.86, 16.11], [2.22, 6.04, 16.76], [-0.01, 7.48, 17.45], [2.22, 8.9, 18.11], [0.0, 10.33, 18.78], [2.22, 6.53, 19.46], [-0.01, 7.96, 20.13], [2.22, 9.39, 20.81], [-0.01, 5.58, 21.46], [2.22, 7.01, 22.17], [-0.0, 8.42, 22.81], [2.23, 9.87, 23.51], [6.68, 7.25, 2.46], [4.46, 5.81, 3.16], [6.69, 9.63, 3.8], [4.46, 8.2, 4.51], [6.69, 6.77, 5.16], [4.46, 5.33, 5.83], [6.69, 9.14, 6.51], [4.47, 7.72, 7.19], [6.69, 6.28, 7.86], [4.46, 10.1, 8.53], [6.69, 8.67, 9.22], [4.47, 7.28, 9.86], [6.7, 5.78, 10.54], [4.47, 9.7, 11.19], [6.7, 8.19, 12.03], [4.48, 6.78, 12.34], [4.45, 9.3, 13.64], [6.68, 5.56, 13.96], [4.45, 6.98, 14.87], [6.69, 8.42, 15.42], [4.45, 9.88, 16.11], [6.68, 6.04, 16.75], [4.45, 7.48, 17.46], [6.68, 8.9, 18.11], [4.45, 10.33, 18.77], [6.68, 6.53, 19.46], [4.45, 7.96, 20.13], [6.68, 9.39, 20.81], [4.45, 5.58, 21.46], [6.68, 7.01, 22.17], [4.45, 8.42, 22.81], [6.68, 9.87, 23.51], [-2.3, 8.06, 12.27]], "top_of_the_easiest_route_A": [[-4.46, 6.32, 0.65], [-2.23, 10.14, 0.96], [-4.46, 8.68, 1.87], [-4.46, 6.07, 24.1], [-2.23, 7.52, 25.01], [-4.46, 8.94, 25.31], [0.0, 1.1, 0.65], [2.23, 4.91, 0.96], [0.0, 3.46, 1.87], [0.0, 0.85, 24.1], [2.23, 2.3, 25.01], [0.0, 3.71, 25.31], [0.0, 6.32, 0.65], [2.23, 10.14, 0.96], [0.0, 8.68, 1.87], [0.0, 6.07, 24.1], [2.23, 7.52, 25.01], [0.0, 8.94, 25.31], [4.46, 6.32, 0.65], [6.68, 10.14, 0.96], [4.46, 8.68, 1.87], [4.46, 6.07, 24.1], [6.68, 7.52, 25.01], [4.46, 8.94, 25.31], [-2.23, 7.25, 2.46], [-4.46, 5.8, 3.16], [-2.23, 9.62, 3.8], [-4.46, 8.18, 4.5], [-2.22, 6.76, 5.16], [-4.46, 5.32, 5.85], [-2.23, 9.13, 6.51], [-4.45, 7.69, 7.18], [-2.23, 6.26, 7.87], [-4.45, 10.07, 8.51], [-2.22, 8.62, 9.2], [-4.45, 7.22, 9.81], [-2.27, 5.73, 10.64], [-4.45, 9.55, 11.1], [-2.21, 8.19, 11.98], [-4.45, 9.38, 13.63], [-2.23, 5.52, 13.89], [-4.45, 7.02, 14.85], [-2.22, 8.43, 15.42], [-4.45, 9.89, 16.11], [-2.23, 6.06, 16.74], [-4.45, 7.48, 17.44], [-2.23, 8.92, 18.1], [-4.45, 10.34, 18.78], [-2.23, 6.54, 19.45], [-4.46, 7.96, 20.13], [-2.23, 9.4, 20.81], [-4.46, 5.59, 21.46], [-2.23, 7.02, 22.17], [-4.46, 8.43, 22.81], [-2.23, 9.87, 23.5], [2.23, 2.02, 2.46], [0.0, 0.58, 3.16], [2.23, 4.39, 3.8], [-0.0, 2.96, 4.51], [2.23, 1.53, 5.16], [0.0, 0.1, 5.84], [2.23, 3.9, 6.51], [-0.01, 2.48, 7.19], [2.23, 1.03, 7.87], [-0.01, 4.84, 8.51], [2.23, 3.4, 9.2], [0.0, 1.98, 9.83], [2.28, 0.5, 10.64], [0.02, 4.32, 11.1], [2.22, 2.97, 11.98], [0.05, 1.48, 12.33], [-0.0, 4.15, 13.62], [2.24, 0.29, 13.89], [-0.01, 1.79, 14.83], [2.22, 3.2, 15.41], [0.0, 4.65, 16.12], [2.23, 0.83, 16.74], [-0.01, 2.27, 17.44], [2.23, 3.69, 18.1], [0.0, 5.12, 18.78], [2.23, 1.32, 19.45], [-0.0, 2.74, 20.12], [2.23, 4.17, 20.81], [-0.0, 0.37, 21.46], [2.23, 1.8, 22.17], [-0.0, 3.2, 22.81], [2.23, 4.65, 23.5], [2.23, 7.25, 2.46], [-0.0, 5.81, 3.16], [2.23, 9.62, 3.8], [0.0, 8.19, 4.51], [2.23, 6.76, 5.16], [0.0, 5.33, 5.84], [2.24, 9.12, 6.52], [0.01, 7.7, 7.19], [2.23, 6.27, 7.87], [0.02, 10.06, 8.51], [2.28, 8.65, 9.29], [0.0, 7.21, 9.83], [2.22, 5.78, 10.54], [-0.02, 9.55, 11.1], [2.16, 8.06, 12.21], [-0.04, 6.7, 12.33], [0.01, 9.38, 13.62], [2.22, 5.57, 13.97], [0.02, 7.02, 14.83], [2.29, 8.46, 15.35], [0.0, 9.88, 16.12], [2.24, 6.07, 16.74], [0.02, 7.5, 17.44], [2.24, 8.92, 18.09], [0.0, 10.34, 18.78], [2.23, 6.54, 19.45], [0.0, 7.97, 20.12], [2.23, 9.4, 20.8], [-0.0, 5.59, 21.46], [2.23, 7.02, 22.17], [0.0, 8.43, 22.81], [2.23, 9.87, 23.5], [6.68, 7.25, 2.46], [4.46, 5.81, 3.16], [6.68, 9.62, 3.8], [4.46, 8.19, 4.51], [6.68, 6.76, 5.16], [4.46, 5.33, 5.84], [6.68, 9.12, 6.52], [4.46, 7.7, 7.21], [6.68, 6.27, 7.86], [4.46, 10.06, 8.56], [6.64, 8.65, 9.29], [4.46, 7.25, 9.88], [6.7, 5.78, 10.54], [4.46, 9.37, 12.27], [6.76, 8.06, 12.21], [4.46, 6.65, 12.32], [6.69, 5.57, 13.97], [4.46, 7.07, 14.78], [6.63, 8.46, 15.36], [4.46, 9.86, 16.02], [6.68, 6.07, 16.74], [4.46, 7.5, 17.43], [6.67, 8.92, 18.09], [4.46, 10.34, 18.76], [6.68, 6.55, 19.45], [4.46, 7.97, 20.12], [6.68, 9.4, 20.8], [4.46, 5.59, 21.46], [6.68, 7.02, 22.17], [4.46, 8.43, 22.81], [6.68, 9.87, 23.5], [-4.46, 6.7, 12.33]]}, "run_times": ["search for forms and paths on the learned potential PET-MAD, 33 runs (127 to 153 atoms): 3 to 3,267 s each on 8 vCPUs (AMD EPYC, Intel Xeon).", "search for forms and paths on the learned potential PET-MAD, 2 runs (151 to 153 atoms): 1,957 to 5,072 s each on 16 vCPUs (AMD EPYC).", "force constants on the learned potential PET-MAD, from which DFT's optimiser starts, 30 runs (151 to 153 atoms): 29 to 283 s each on 8 vCPUs (AMD EPYC, Intel Xeon).", "r²SCAN relaxations of forms, paths and saddles in the DFT code, 36 runs (151 to 153 atoms): 17 to 232 s each on one H100.", "r²SCAN single point, with a search for lower electronic states, in the DFT code, 30 runs (127 to 153 atoms): 33 to 61 s each on one H100.", "PBEsol stresses of the perfect crystal, for its lattice, in the DFT code (1 atoms): 5 s on 16 vCPUs (AMD EPYC).", "PBEsol single point, with a search for lower electronic states, in the DFT code, 14 runs (127 to 153 atoms): 21 to 30 s each on one H100.", "RPBE stresses of the perfect crystal, for its lattice, in the DFT code (1 atoms): 4 s on 16 vCPUs (AMD EPYC).", "RPBE single point, with a search for lower electronic states, in the DFT code, 14 runs (127 to 153 atoms): 17 to 29 s each on one H100.", "r²SCAN single point, with a search for lower electronic states, in the DFT code (152 atoms): 46 s on one H200.", "PBEsol single point, with a search for lower electronic states, in the DFT code (152 atoms): 27 s on one H200.", "RPBE single point, with a search for lower electronic states, in the DFT code (152 atoms): 24 s on one H200.", "r²SCAN relaxations of forms, paths and saddles in the DFT code, 8 runs (127 to 128 atoms): 218 to 1,618 s each on 8 vCPUs (AMD EPYC, AMD EPYC 9755, Intel Xeon 6975P-C).", "r²SCAN single point, with a search for lower electronic states, in the DFT code (128 atoms): 265 s on 16 vCPUs (AMD EPYC).", "PBEsol single point, with a search for lower electronic states, in the DFT code (128 atoms): 143 s on 16 vCPUs (AMD EPYC).", "RPBE single point, with a search for lower electronic states, in the DFT code (128 atoms): 108 s on 16 vCPUs (AMD EPYC)."]}